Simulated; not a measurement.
{"reaction": "[Pt(H₂O)₄]²⁺ + C₅H₇O₂⁻ ⇌ [Pt(C₅H₇O₂)(H₂O)₂]⁺ + 2 H₂O", "what": "Binding of C₅H₇O₂⁻, to give Pt(II) with 1 × acetylacetonate, at a net charge of +1", "ligand": {"name": "acetylacetonate", "as_a_neutral_molecule": "C₅H₈O₂", "SMILES_without_its_movable_protons,_and_with_its_donors_numbered": "CC(=[O:1])[CH-:3]C(C)=[O:2]"}, "about": "An equilibrium in water at 25 °C and infinite dilution, of the sort that decides what wet etches, cleans and polishes dissolve and keep in solution. A complex here has one central atom, and is given in its lowest form found, with whatever number of bound waters that has. Ions and ligands are crossed to fill series, so many of these species would really precipitate, polymerise or react further, or form too slowly to be seen, and none of that is considered.", "series": ["Binding of C₅H₇O₂⁻, to give M(II) with 1 × acetylacetonate, at a net charge of +1", "Binding of L, with a charge of −1, to give Pt(II) with 1 × L, at a net charge of +1", "Binding of C₅H₇O₂⁻, to give Pt(II) with n × acetylacetonate, at a net charge of +2 − n"], "method": {"solvent": "There are two models of the water, both inside a continuum. The fuller one gives each solute 12 explicit outer waters, beyond any that are bound to its centre. The other has no outer waters. The continuum has no hydrogen bonds, and hydrates small or highly charged ions too weakly, so without outer waters a reaction that neutralises charge is often too favourable by many powers of ten.", "structures": "The learned potential OrbMol-v2, with a cheap continuum and corrections from DFT, searched the number of bound waters, the donors, the protons' places, the shape and the conformation. The lowest forms were then relaxed in B3LYP-D4 by PySCF, in C-PCM water with SMD's radii, with def2-SVP on H to F, def2-TZVP on heavier atoms (less the main groups' f functions), and diffuse functions on N, chalcogens and halogens. They were ranked by their free energy in ωB97M-V, the main method, less 8 kJ/mol for each bound water, which is our estimate of its gain from outer waters. The lowest was given outer waters, as were any close second and any likely form with one or two more bound waters, which may last only among outer ones. The lowest of those was then taken, by that method and the potential's vibrations, or by DFT's own where those were in doubt. It's used in every method. The model with no outer waters uses the form from which that cluster was begun, which needn't be its own lowest. Except under its clusters, a species is described below as it is with no outer waters.", "outer_waters": "The learned potential searched about 250 arrangements of the outer waters on that form, and B3LYP-D4 relaxed the whole of the likeliest cluster in which the solute keeps its protons and ligands. Its vibrations are from one-sided differences of DFT's forces, less the potential's estimate of their anharmonic error. A solute X has the chemical potential of X(H₂O)₁₂, less that of (H₂O)₁₂ at a twelfth of the liquid's concentration. One minimum so stands for the liquid's many arrangements. Bound waters may come off as it relaxes, which leaves more than 12 outer ones, and those further ones are subtracted at water's own chemical potential. The solute's conformation isn't searched again among the waters, so it may keep an inner hydrogen bond that they would really open. A free ligand, or an ion with only water's ligands, usually has the mean of two or three independent searches. Any CCSD(T) value with outer waters is ωB97M-V's, plus what CCSD(T) changes in the reaction without them, in which each proton is for this counted as H₃O⁺ less H₂O. There is none if a species has another form among the waters.", "free_energies": "All methods share the terms for nuclear motion: a rigid rotor with B3LYP-D4's unscaled harmonic vibrations, from differences of its forces, with Grimme's free-rotor entropy for modes under about 100 cm⁻¹. Small imaginary wavenumbers, which waters' nearly free turns often give, count as real. The terms include the spin's multiplicity and the symmetry number, which for a complex and its clusters is that of its donors on the nearest ideal polyhedron, halved if it's chiral and its ligand isn't. A linear complex has the whole molecule's, if that is larger. Other forms, conformers and orbital degeneracy aren't counted. Solutes are at 1 mol/L, and water is the pure liquid.", "energies": "Final energies are single points by PySCF, in the def2-TZVPD basis with density fitting, in SMD's continuum of water at 25 °C, with SMD18's radii for Br and I and at least 2 Å for each metal. Elements past Kr have def2's scalar-relativistic core potentials, and there is no other relativity, no spin–orbit coupling and no counterpoise correction. The second continuum is C-PCM, with 1.2 times the van der Waals radii (1.32 Å for H, and at least 2.4 Å for metals) and no surface tensions. The values in a vacuum are on the same structures. There most ions with two or more negative charges don't bind their last electrons, which only the basis holds in. CCSD(T) is a composite estimate of its basis limit in a vacuum, with ωB97M-V's solvation energy added: Hartree–Fock in quadruple zeta, MP2's correlation extrapolated from triple and quadruple zeta (both by PySCF), and Psi4's DLPNO-CCSD(T) less its local MP2 in triple zeta, with its normal cut-offs, but for a tight one on pairs and looser ones on triples. The bases are jun-cc-pV(n+d)Z for H, B to F and Al to Cl, cc-pwCVnZ for the d block, and aug-cc-pwCVnZ less its highest diffuse shell for the heavier p block, with core potentials from Cu on. The d block's outer cores and the heavier p block's d shells are correlated, and other cores are frozen. On 14 small reactions of ours, the local approximation was 0.014 eV (0.6% of their mean size) from canonical CCSD(T) on average, and at most 0.04 eV (3%), and bound every complex a little too weakly.", "water": "With outer waters, a water molecule's chemical potential is the step from (H₂O)₁₂ to (H₂O)₁₃, by the means of about 16 searches of each. Without them, it's that of one molecule in the continuum, at 55.34 mol/L.", "properties": "Charges, spins and Wiberg's bond orders are of ωB97M-V's orbitals in SMD, in intrinsic atomic orbitals that are built on the free atoms' Hartree–Fock orbitals. The frontier levels are that calculation's too, where the lowest empty one is often a diffuse state, and the dipole is about the centre of mass.", "tests": "Of 464 species that were searched again with twice the starts, 13 came out over 14 kJ/mol lower with outer waters, which is 2.5 powers of ten in a constant, and 13 as much higher. The largest fall was 25 kJ/mol. Of 925 searches of outer waters on ions that had several, 1 ended over 25 kJ/mol above their middle one, or the lower of two. Such a stray is left out, but wouldn't be noticed in a complex with a ligand, which nearly always has only one. In 189 reactions with no outer waters, ωB97M-V/def2-QZVPPD was 2.9 kJ/mol from the main method on average (4.2% of their free energies' mean size). In 189 reactions with no outer waters, ωB97M-V by Psi4 was 0.9 kJ/mol from the main method on average (1.3% of their free energies' mean size).", "runs": "The runs below include those on rival forms, whose warnings needn't apply to the forms that are used."}, "results": [{"model": "with 12 outer waters", "equation": "[Pt(H₂O)₄]²⁺ + C₅H₇O₂⁻ ⇌ [Pt(C₅H₇O₂)(H₂O)₂]⁺ + 2 H₂O", "known_error": "Against 553 binding constants that were measured, or follow from measured constants, ωB97M-V's values with 12 outer waters were 2.5 powers of ten off on average (50% of their mean size), with a mean error of +1.8. The other methods' average misses were: PBE0-D3(BJ) 3.3, r²SCAN-D4 2.9, CCSD(T) 2.5 (on 131). Between like-charged cases that differ only in the ion or the ligand, the 2741 changes were off by 67% of their measured mean size, and 92% of the 1754 of a power of ten or more had the right sign. Within one oxidation state, the 2708 changes were off by 67% of their measured mean size, and 92% of the 1736 of a power of ten or more had the right sign. The check of ωB97M-V, whose marks were 2 powers of ten, 50% and 85%, was missed. For the 172 with a ligand that we class, like this one, as binding by two donors, the mean error was +2.3, with a standard deviation of 1.8. For the 137 with this case's charges, the mean error was +1.3, with a standard deviation of 2.0. For the 27 with this ligand, the mean error was +2.8, with a standard deviation of 1.5. Too few have this ion to give an error for those.", "scatter": "Independent searches of one solute's outer waters scatter by about 6 kJ/mol, which here is a standard deviation of about 1.3 in the value.", "log₁₀ K of binding": {"ωB97M-V": 13.7, "PBE0-D3(BJ)": 15.8, "r²SCAN-D4": 15.7, "CCSD(T)": 15.7}, "agreement": "The 4 methods agree in sign, and span 2.1, or 15% of ωB97M-V's value. They share the structures and the model of the water, whose errors aren't in that spread."}, {"model": "with no outer waters", "equation": "[Pt(H₂O)₄]²⁺ + C₅H₇O₂⁻ ⇌ [Pt(C₅H₇O₂)(H₂O)₂]⁺ + 2 H₂O", "known_error": "Against 553 binding constants that were measured, or follow from measured constants, ωB97M-V's values with no outer waters were 9.3 powers of ten off on average (185% of their mean size), with a mean error of +9.3. The other methods' average misses were: PBE0-D3(BJ) 10.0, r²SCAN-D4 10.1, LC-ωPBE-D3(BJ) 10.4, CCSD(T) 9.1 (on 188). Between like-charged cases that differ only in the ion or the ligand, the 2741 changes were off by 121% of their measured mean size, and 93% of the 1754 of a power of ten or more had the right sign. Within one oxidation state, the 2708 changes were off by 120% of their measured mean size, and 93% of the 1736 of a power of ten or more had the right sign. The check of ωB97M-V, whose marks were 2 powers of ten, 50% and 85%, was missed. For the 172 with a ligand that we class, like this one, as binding by two donors, the mean error was +9.8, with a standard deviation of 4.6. For the 137 with this case's charges, the mean error was +7.7, with a standard deviation of 4.2. For the 27 with this ligand, the mean error was +10.1, with a standard deviation of 3.0. Too few have this ion to give an error for those.", "log₁₀ K of binding": {"ωB97M-V": 28.1, "PBE0-D3(BJ)": 29.9, "r²SCAN-D4": 31.3, "LC-ωPBE-D3(BJ)": 29.0, "CCSD(T)": 30.1}, "agreement": "The 5 methods agree in sign, and span 3.2, or 11% of ωB97M-V's value. They share the structures and the model of the water, whose errors aren't in that spread.", "in_another_continuum": {"ωB97M-V in C-PCM": 37.1}}], "free_energy's_parts_kJ_per_mol": {"ωB97M-V energy in a vacuum": -1078.1, "ωB97M-V SMD solvation": 932.8, "B3LYP-D4 nuclear motion, with spin and symmetry": -15.1, "total with no outer waters": -160.3, "ωB97M-V change to the model with outer waters": 82.4, "total with 12 outer waters": -78.0}, "species": [{"species": "[Pt(H₂O)₄]²⁺", "spin": "singlet", "spins_tried": ["singlet"], "coordination_number": 4, "shape": "square planar", "bonds_to_the_centre": [{"donor": "H₂O", "B3LYP-D4_lengths_Å": [2.039, 2.04, 2.04, 2.041], "ωB97M-V_bond_orders": [0.38, 0.38, 0.38, 0.38]}], "ωB97M-V_charges_e": {"Pt": 0.98, "H₂O, on average": 0.25}, "most_positive_proton": {"on": "O", "ωB97M-V_charge_e": 0.46, "B3LYP-D4_bond_length_Å": 0.976}, "ωB97M-V_levels_eV": {"highest filled": -10.311, "lowest empty": 0.051}, "ωB97M-V_dipole_D": 0.65, "ωB97M-V_SMD_solvation_energy_kJ_per_mol": -997.2, "CCSD_T1_diagnostic": 0.0139, "B3LYP-D4_zero_point_energy_kJ_per_mol": 272.6, "B3LYP-D4_symmetric_stretch_of_the_bonds_to_the_centre_cm⁻¹": 499, "symmetry_number": 8, "searched": {"relaxations by the learned potential": 264, "constitutions ranked by DFT": 3, "forms that DFT began to relax": 5}, "its_clusters_with_outer_waters": [{"hydrogen_bonds_given_to_the_outer_waters": 8, "hydrogen_bonds_taken_from_them": 1, "ωB97M-V_charge_on_them_e": 0.76, "B3LYP-D4_bonds_to_the_centre_Å": {"H₂O": [2.037, 2.038, 2.044, 2.045]}, "ωB97M-V_chemical_potential_less_that_with_no_outer_waters_kJ_per_mol": -75.3}, {"hydrogen_bonds_given_to_the_outer_waters": 8, "hydrogen_bonds_taken_from_them": 2, "ωB97M-V_charge_on_them_e": 0.74, "B3LYP-D4_bonds_to_the_centre_Å": {"H₂O": [2.038, 2.041, 2.043, 2.046]}, "ωB97M-V_chemical_potential_less_that_with_no_outer_waters_kJ_per_mol": -69.6}, {"hydrogen_bonds_given_to_the_outer_waters": 8, "hydrogen_bonds_taken_from_them": 2, "ωB97M-V_charge_on_them_e": 0.74, "B3LYP-D4_bonds_to_the_centre_Å": {"H₂O": [2.037, 2.042, 2.043, 2.05]}, "ωB97M-V_chemical_potential_less_that_with_no_outer_waters_kJ_per_mol": -62.2}]}, {"species": "C₅H₇O₂⁻", "spin": "singlet", "ωB97M-V_most_negative_donor's_charge_e": -0.73, "ωB97M-V_levels_eV": {"highest filled": -7.917, "lowest empty": 1.159}, "ωB97M-V_dipole_D": 3.38, "ωB97M-V_SMD_solvation_energy_kJ_per_mol": -252.1, "CCSD_T1_diagnostic": 0.0166, "B3LYP-D4_zero_point_energy_kJ_per_mol": 285.4, "symmetry_number": 1, "searched": {"relaxations by the learned potential": 176, "constitutions ranked by DFT": 1, "forms that DFT began to relax": 3}, "its_clusters_with_outer_waters": [{"hydrogen_bonds_given_to_the_outer_waters": 0, "hydrogen_bonds_taken_from_them": 6, "ωB97M-V_charge_on_them_e": -0.41, "ωB97M-V_chemical_potential_less_that_with_no_outer_waters_kJ_per_mol": -14.3}, {"hydrogen_bonds_given_to_the_outer_waters": 0, "hydrogen_bonds_taken_from_them": 5, "ωB97M-V_charge_on_them_e": -0.37, "ωB97M-V_chemical_potential_less_that_with_no_outer_waters_kJ_per_mol": -11.1}, {"hydrogen_bonds_given_to_the_outer_waters": 0, "hydrogen_bonds_taken_from_them": 5, "ωB97M-V_charge_on_them_e": -0.37, "ωB97M-V_chemical_potential_less_that_with_no_outer_waters_kJ_per_mol": -7.1}]}, {"species": "[Pt(C₅H₇O₂)(H₂O)₂]⁺", "spin": "singlet", "spins_tried": ["singlet"], "coordination_number": 4, "shape": "square planar", "opposite_each_other": ["H₂O and carbonyl O of C₅H₇O₂", "H₂O and carbonyl O of C₅H₇O₂"], "bonds_to_the_centre": [{"donor": "carbonyl O of C₅H₇O₂", "B3LYP-D4_lengths_Å": [1.973, 1.973], "ωB97M-V_bond_orders": [0.47, 0.47]}, {"donor": "H₂O", "B3LYP-D4_lengths_Å": [2.081, 2.082], "ωB97M-V_bond_orders": [0.31, 0.31]}], "ωB97M-V_charges_e": {"Pt": 0.92, "C₅H₇O₂": -0.34, "H₂O, on average": 0.21}, "most_positive_proton": {"on": "O", "ωB97M-V_charge_e": 0.453, "B3LYP-D4_bond_length_Å": 0.975}, "ωB97M-V_levels_eV": {"highest filled": -9.144, "lowest empty": 0.339}, "ωB97M-V_dipole_D": 3.13, "ωB97M-V_SMD_solvation_energy_kJ_per_mol": -254.8, "CCSD_T1_diagnostic": 0.0177, "B3LYP-D4_zero_point_energy_kJ_per_mol": 430.9, "symmetry_number": 2, "searched": {"relaxations by the learned potential": 440, "constitutions ranked by DFT": 26, "forms that DFT began to relax": 5}, "B3LYP-D4_harmonic_wavenumbers_cm⁻¹": "22i 69 72 91 95 124 157 172 178 208 240 253 279 318 435 440 454 493 563 635 647 680 684 726 802 805 822 960 981 1028 1038 1039 1052 1224 1307 1358 1363 1384 1420 1420 1429 1445 1556 1568 1596 1597 3039 3040 3115 3116 3168 3169 3230 3699 3704 3766 3770", "B3LYP-D4_atoms_Å": "Pt 0.000 0.000 0.000; C -2.442 1.626 3.069; C -1.938 0.653 2.045; O -0.892 1.057 1.407; C -2.588 -0.574 1.848; C -2.233 -1.580 0.938; C -3.034 -2.846 0.852; O -1.235 -1.534 0.120; H -2.652 2.592 2.583; H -1.654 1.803 3.820; H -3.346 1.260 3.568; H -3.461 -0.767 2.469; H -3.875 -2.843 1.554; H -3.412 -2.969 -0.176; H -2.379 -3.706 1.065; O 1.042 -1.025 -1.482; O 1.339 1.576 -0.233; H 0.765 -0.755 -2.377; H 0.899 -1.989 -1.443; H 2.253 1.325 -0.006; H 1.125 2.337 0.338", "its_clusters_with_outer_waters": [{"hydrogen_bonds_given_to_the_outer_waters": 4, "hydrogen_bonds_taken_from_them": 3, "ωB97M-V_charge_on_them_e": 0.25, "B3LYP-D4_bonds_to_the_centre_Å": {"carbonyl O of C₅H₇O₂": [1.993, 1.994], "H₂O": [2.048, 2.06]}, "ωB97M-V_chemical_potential_less_that_with_no_outer_waters_kJ_per_mol": -15.5}], "the_first_cluster's_B3LYP-D4_atoms_Å": "Pt 0.000 0.000 0.000; C -1.896 1.334 3.593; C -1.590 0.468 2.407; O -0.660 0.927 1.637; C -2.305 -0.720 2.199; C -2.173 -1.606 1.122; C -3.046 -2.821 1.022; O -1.331 -1.477 0.152; H -2.359 2.272 3.243; H -0.962 1.603 4.108; H -2.581 0.837 4.291; H -3.057 -0.971 2.945; H -3.750 -2.887 1.859; H -3.604 -2.791 0.072; H -2.413 -3.723 1.000; O 0.784 -0.871 -1.695; O 1.394 1.478 -0.263; H 0.739 -0.237 -2.486; H 0.279 -1.686 -1.958; H 2.289 1.151 -0.599; H 1.590 2.109 0.489; O 3.752 0.827 -1.174; H 4.082 -0.063 -0.980; H 3.702 0.898 -2.163; O 0.710 0.781 -3.707; H 0.048 0.505 -4.394; H 0.417 1.650 -3.340; O -1.134 -0.050 -5.499; H -1.612 -0.809 -5.077; H -0.760 -0.406 -6.319; O 4.140 3.597 -0.526; H 4.248 2.629 -0.614; H 3.714 3.844 -1.385; O -0.607 3.777 1.302; H -0.709 2.812 1.418; H 0.367 3.887 1.277; O 2.926 3.994 -2.984; H 1.978 3.833 -2.770; H 3.205 3.146 -3.388; O -2.447 -2.105 -4.264; H -3.305 -1.821 -3.913; H -1.939 -2.419 -3.480; O 0.388 3.097 -2.318; H -0.402 3.596 -1.993; H 0.699 2.589 -1.539; O 2.173 3.444 1.317; H 2.565 3.275 2.187; H 2.935 3.611 0.695; O -0.900 -2.922 -2.124; H -1.255 -2.661 -1.245; H -0.641 -3.854 -2.047; O 3.370 1.310 -3.808; H 2.426 1.044 -3.937; H 3.870 0.919 -4.539; O -1.664 4.459 -1.120; H -2.534 4.037 -1.192; H -1.336 4.222 -0.213"}], "run_times": ["a search by a learned potential (OrbMol-v2, with a cheap continuum), with single points by B3LYP-D4 in C-PCM water in PySCF, 3 runs (3 to 14 atoms): 18 to 142 s each on 8 vCPUs (AMD EPYC, Intel Xeon).", "relaxation of the likeliest forms by B3LYP-D4 in C-PCM water, in PySCF, 3 runs (3 to 14 atoms): 17 to 214 s each on 4 vCPUs (AMD EPYC).", "a search by a learned potential (OrbMol-v2, with a cheap continuum), with single points and forces by B3LYP-D4 in C-PCM water in PySCF (13 atoms): 95 s on 8 vCPUs (AMD EPYC).", "vibrations by B3LYP-D4 in C-PCM water, in PySCF, 4 runs (3 to 14 atoms): 5 to 333 s each on 4 vCPUs (AMD EPYC, Intel Xeon).", "def2-TZVPD single points in PySCF, in four functionals in SMD water, and in ωB97M-V also in C-PCM and a vacuum, 8 runs (3 to 21 atoms): 11 to 685 s each on 4 vCPUs (AMD EPYC).", "relaxation of the likeliest forms by B3LYP-D4 in C-PCM water, in PySCF, 2 runs (13 to 21 atoms): 69 to 377 s each on 8 vCPUs (AMD EPYC).", "a search of outer waters by a learned potential (OrbMol-v2, with a cheap continuum), 7 runs (49 to 57 atoms): 425 to 1,177 s each on 32 vCPUs (AMD EPYC, Intel Xeon).", "relaxation with outer waters by B3LYP-D4 in C-PCM water, in PySCF, 7 runs (49 to 57 atoms): 501 to 1,220 s each on 16 vCPUs (AMD EPYC, Intel Xeon).", "vibrations with outer waters by B3LYP-D4 in C-PCM water, in PySCF, 14 runs (49 to 57 atoms): 952 to 2,416 s each on 32 vCPUs (AMD EPYC, Intel Xeon).", "def2-TZVPD single points in PySCF, in three functionals in SMD water, 6 runs (49 to 50 atoms): 696 to 1,220 s each on 16 vCPUs (AMD EPYC, Intel Xeon).", "a search by a learned potential (OrbMol-v2, with a cheap continuum), with single points and forces by B3LYP-D4 in C-PCM water in PySCF, 2 runs (24 atoms): 258 to 325 s each on 16 vCPUs (AMD EPYC, Intel Xeon).", "vibrations by B3LYP-D4 in C-PCM water, in PySCF (21 atoms): 515 s on 16 vCPUs (AMD EPYC).", "def2-TZVPD single points in PySCF, in three functionals in SMD water (57 atoms): 784 s on 32 vCPUs (AMD EPYC)."]}